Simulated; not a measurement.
{"material": "Zr₃Cu₄Si₂ on 4H-SiC(0001)", "family": "contacts to silicon carbide", "design": {"semiconductor": "4H-SiC", "face": "(0001)", "contact": "Zr3Cu4Si2"}, "name": "Zr₃Cu₄Si₂ on 4H-SiC(0001)", "semiconductor": "4H-SiC", "semiconductor_face": "(0001)", "contact": "Zr3Cu4Si2", "contact_structure": "relaxed from COD 1539121", "contact_space_group": "P-62m", "spin": "none, so any magnetic order is left out", "terminating_element": null, "segregated_element": null, "method": "Periodic cells of alternating semiconductor and contact, each with two interfaces and its own orientation of the contact, which takes the strain. The learned potential PET-MAD chose each cell's endings and arrangement. Our DFT code then relaxed all but the semiconductor's middle in r²SCAN (PAW, 480 eV). A barrier joins r²SCAN's Fermi level to the bulk's HSE06 band edges through the electrostatic potential in that middle, with spin–orbit coupling in the valence edge. It is the named face's, and the interface energy is the mean of that face's and the opposite one's. The interface energy is against the bulk semiconductor and the strained contact, whose strain energy is the learned potential's, at the chemical potentials given, and against the pure element for any added atoms. A relaxation has settled once its forces are under 0.12 eV/Å and the next step promises under 0.03 eV, or once they are under 0.35 eV/Å and two steps have gained under 0.03 eV.", "check_against_measurements": {"summary": "This method failed its comparison with measurements on such contacts. Against 8 published barriers of cleanly laid or reacted contacts on bare 6H-SiC, it was 0.39 eV off (root mean square), and 0.18 eV too high on average. Seven more, on oxygen-covered 3C-SiC, were 0.71 eV too low. Over all 15, the difference between two contacts was 0.51 eV off, which is worse than the 0.41 eV of predicting none, and had the right sign in only 12 of 23 pairs that differ by 0.2 eV or more. Most compounds, and interface energies, are unchecked. The calculated gaps are 0.11 to 0.14 eV under the measured ones in Hara's thesis (Kyoto University). So these values are this method's, and aren't known to be a real contact's.", "properties": {}}, "notes": ["with one cell, the barrier is that of the arrangement found, and another search could give a different one", "on this polar face the barrier is rough, as the potential's slope in the semiconductor's middle is followed in a straight line to the face", "every interface is clean and at 0 K; the search lets the outer 3 to 4 Å of each crystal mix, which for a reactive metal can take up most or all of the contact, as that may be only 11 Å thick", "the search is short and can miss the lowest arrangement, and the barriers have no image lowering or band bending", "the k-mesh is shifted to leave out the zone's centre, so states at a band's very edge aren't sampled; a negative barrier means that the Fermi level lies in the band, and its size is rough", "VASP supplied the band edges' small steps from the k-mesh to the true extrema, and the spin–orbit shift", "the search could add or remove outer atoms, so the element that meets the contact needn't be the one that usually ends this face"], "electron_barrier_eV": 0.67, "hole_barrier_eV": 2.46, "hse06_band_gap_eV": 3.14, "interface_energy_J_per_m2": 1.06, "values_are": "means over the cells", "cells_without_a_result": 0, "barrier_standard_error_eV": 0.27, "barrier_standard_error_is": "from the 0.27 eV by which such a contact's cells usually scatter", "chemical_potentials_against_the_elements_eV": {"Si": -0.36, "C": -0.36, "Zr": -0.73, "Cu": -0.55}, "cells": [{"contact_face": "(0001)", "contact_strains_percent": [-2.8, -2.8], "area_angstrom2": 32.8, "formula": "C36Cu11Si43Zr13", "electron_barrier_eV": 0.67, "hole_barrier_eV": 2.46, "interface_energy_J_per_m2": 1.06, "rough_electron_barrier_at_the_opposite_face_eV": 0.69, "k_mesh": [6, 6, 1], "largest_force_eV_per_angstrom": 0.089, "relaxation_settled": true, "thickest_mixed_layer_angstrom": 0.3, "contact_atoms": 30, "contact_atoms_over_3.6_angstrom_from_the_semiconductors": 20, "structure_from_the_learned_potential": {"lattice_angstrom": [[6.152, 0.0, 0.0], [-3.076, 5.327, 0.0], [-1.531, -0.877, 37.309]], "species": ["Cu", "Cu", "Cu", "Si", "Si", "Zr", "Zr", "Zr", "Zr", "C", "C", "C", "C", "Si", "Si", "Si", "Si", "C", "C", "C", "C", "Si", "Si", "Si", "Si", "C", "C", "C", "C", "Si", "Si", "Si", "Si", "C", "C", "C", "C", "Si", "Si", "Si", "Si", "C", "C", "C", "C", "Si", "Si", "Si", "Si", "C", "C", "C", "C", "Si", "Si", "Si", "Si", "C", "C", "C", "C", "Si", "Si", "Si", "Si", "C", "C", "C", "C", "Si", "Si", "Si", "Si", "C", "C", "C", "C", "Si", "Si", "Si", "Si", "Zr", "Zr", "Zr", "Si", "Si", "Si", "Cu", "Cu", "Cu", "Zr", "Zr", "Cu", "Zr", "Si", "Cu", "Si", "Cu", "Cu", "Zr", "Zr", "Cu", "Zr"], "cartesian_positions_angstrom": [[-1.464, 3.535, -14.426], [0.742, 2.286, -14.426], [0.719, 4.82, -14.425], [3.075, 1.771, -14.364], [-0.0, -0.003, -14.359], [4.664, 0.963, -12.246], [1.584, 0.803, -12.246], [2.985, 3.552, -12.244], [0.002, 3.548, -12.016], [-3.078, 5.326, -10.408], [3.082, 0.008, -10.388], [4.598, 2.663, -10.388], [1.542, 2.649, -10.388], [1.55, 4.444, -9.751], [3.074, 1.773, -9.751], [-0.002, 1.758, -9.751], [-1.553, 4.446, -9.751], [1.538, 4.436, -7.874], [-1.538, 4.438, -7.874], [-0.002, 1.774, -7.873], [3.075, 1.774, -7.871], [-0.001, 3.549, -7.238], [3.076, 3.548, -7.235], [4.612, 0.886, -7.235], [1.538, 0.887, -7.235], [0.0, 3.551, -5.353], [1.538, 0.887, -5.351], [3.076, 3.551, -5.351], [4.614, 0.887, -5.351], [1.538, 4.438, -4.72], [3.076, 1.775, -4.72], [-1.538, 4.439, -4.72], [0.0, 1.775, -4.72], [1.538, 4.44, -2.836], [3.076, 1.776, -2.836], [-1.538, 4.44, -2.836], [0.0, 1.776, -2.836], [0.0, 0.0, -2.205], [-1.538, 2.664, -2.205], [3.076, 0.0, -2.205], [1.538, 2.664, -2.205], [0.0, 0.0, -0.312], [-1.538, 2.664, -0.312], [3.076, 0.0, -0.312], [1.538, 2.664, -0.312], [1.538, 4.44, 0.312], [3.076, 1.776, 0.312], [-1.538, 4.44, 0.312], [0.0, 1.776, 0.312], [1.538, 4.44, 2.199], [3.076, 1.776, 2.199], [-1.538, 4.44, 2.199], [0.0, 1.776, 2.199], [0.0, 3.552, 2.83], [1.538, 0.888, 2.83], [3.076, 3.552, 2.83], [4.614, 0.888, 2.83], [0.001, 3.553, 4.734], [1.538, 0.89, 4.725], [3.076, 3.554, 4.734], [4.614, 0.889, 4.734], [1.538, 4.441, 5.352], [3.072, 1.776, 5.344], [-1.536, 4.446, 5.343], [0.004, 1.774, 5.344], [3.068, 1.777, 7.243], [0.006, 1.772, 7.243], [-1.534, 4.45, 7.243], [1.538, 4.443, 7.262], [-1.538, 2.666, 7.83], [0.0, 5.335, 7.876], [-3.071, 5.328, 7.876], [1.534, 2.665, 7.876], [4.611, 2.665, 9.701], [3.08, 0.012, 9.805], [3.081, 5.318, 9.806], [1.523, 2.664, 9.805], [3.102, 1.81, 10.385], [-0.046, 1.785, 10.385], [-1.523, 4.399, 10.385], [1.538, 4.44, 10.387], [-3.012, 5.251, 12.539], [3.121, 0.094, 12.539], [1.445, 2.655, 12.539], [-1.528, 2.668, 12.762], [1.545, 0.892, 14.684], [1.544, 4.444, 14.691], [3.146, 2.664, 14.708], [-0.797, 3.947, 14.708], [-0.79, 1.39, 14.71], [-2.828, 4.914, 16.759], [1.059, 2.671, 16.759], [-1.532, 2.67, 16.747], [3.325, 0.428, 16.76], [1.544, 4.446, 18.814], [-0.79, 3.954, 18.799], [1.543, 0.894, 18.814], [-0.79, 1.384, 18.8], [3.136, 2.669, 18.801], [-2.821, 4.902, 20.869], [1.043, 2.672, 20.869], [-1.532, 2.671, 20.836], [3.333, 0.442, 20.869]]}, "structure_relaxed_in_r2scan": {"lattice_angstrom": [[6.152, 0.0, 0.0], [-3.076, 5.327, 0.0], [-1.536, -0.892, 37.298]], "species": ["Cu", "Cu", "Cu", "Si", "Si", "Zr", "Zr", "Zr", "Zr", "C", "C", "C", "C", "Si", "Si", "Si", "Si", "C", "C", "C", "C", "Si", "Si", "Si", "Si", "C", "C", "C", "C", "Si", "Si", "Si", "Si", "C", "C", "C", "C", "Si", "Si", "Si", "Si", "C", "C", "C", "C", "Si", "Si", "Si", "Si", "C", "C", "C", "C", "Si", "Si", "Si", "Si", "C", "C", "C", "C", "Si", "Si", "Si", "Si", "C", "C", "C", "C", "Si", "Si", "Si", "Si", "C", "C", "C", "C", "Si", "Si", "Si", "Si", "Zr", "Zr", "Zr", "Si", "Si", "Si", "Cu", "Cu", "Cu", "Zr", "Zr", "Cu", "Zr", "Si", "Cu", "Si", "Cu", "Cu", "Zr", "Zr", "Cu", "Zr"], "cartesian_positions_angstrom": [[-1.47, 3.556, -14.44], [0.737, 2.284, -14.44], [0.735, 4.83, -14.44], [3.076, 1.78, -14.35], [-0.0, 0.003, -14.352], [4.65, 0.949, -12.209], [1.574, 0.821, -12.214], [2.999, 3.553, -12.212], [-0.002, 3.55, -12.031], [-3.075, 5.326, -10.423], [3.081, 0.007, -10.393], [4.602, 2.664, -10.394], [1.542, 2.652, -10.395], [1.549, 4.445, -9.765], [3.075, 1.774, -9.755], [-0.001, 1.761, -9.764], [-1.55, 4.445, -9.763], [1.54, 4.438, -7.876], [-1.539, 4.44, -7.875], [-0.001, 1.773, -7.876], [3.075, 1.775, -7.868], [-0.0, 3.55, -7.248], [3.076, 3.549, -7.242], [4.612, 0.887, -7.242], [1.539, 0.888, -7.242], [-0.0, 3.551, -5.352], [1.537, 0.887, -5.349], [3.076, 3.552, -5.349], [4.614, 0.886, -5.349], [1.538, 4.439, -4.724], [3.076, 1.775, -4.724], [-1.538, 4.439, -4.724], [-0.0, 1.775, -4.724], [1.538, 4.44, -2.836], [3.076, 1.776, -2.836], [-1.538, 4.44, -2.836], [0.0, 1.776, -2.836], [0.0, 0.0, -2.205], [-1.538, 2.664, -2.205], [3.076, 0.0, -2.205], [1.538, 2.664, -2.205], [0.0, 0.0, -0.312], [-1.538, 2.664, -0.312], [3.076, 0.0, -0.312], [1.538, 2.664, -0.312], [1.538, 4.44, 0.312], [3.076, 1.776, 0.312], [-1.538, 4.44, 0.312], [0.0, 1.776, 0.312], [1.538, 4.44, 2.199], [3.076, 1.776, 2.199], [-1.538, 4.44, 2.199], [0.0, 1.776, 2.199], [0.0, 3.552, 2.83], [1.538, 0.888, 2.83], [3.076, 3.552, 2.83], [4.614, 0.888, 2.83], [0.0, 3.552, 4.728], [1.538, 0.889, 4.72], [3.076, 3.553, 4.728], [4.614, 0.889, 4.728], [1.538, 4.44, 5.351], [3.072, 1.775, 5.347], [-1.537, 4.444, 5.347], [0.003, 1.774, 5.347], [3.071, 1.776, 7.238], [0.005, 1.774, 7.239], [-1.536, 4.447, 7.239], [1.538, 4.441, 7.246], [-1.538, 2.666, 7.846], [0.002, 5.33, 7.876], [-3.076, 5.327, 7.877], [1.537, 2.666, 7.876], [4.614, 2.667, 9.71], [3.082, 0.008, 9.781], [3.08, 5.323, 9.784], [1.532, 2.668, 9.782], [3.096, 1.802, 10.399], [-0.03, 1.784, 10.397], [-1.524, 4.414, 10.398], [1.539, 4.443, 10.392], [-3.025, 5.263, 12.515], [3.113, 0.082, 12.518], [1.457, 2.658, 12.52], [-1.535, 2.668, 12.796], [1.544, 0.89, 14.685], [1.542, 4.444, 14.694], [3.135, 2.659, 14.738], [-0.798, 3.954, 14.734], [-0.782, 1.389, 14.733], [-2.829, 4.913, 16.769], [1.06, 2.665, 16.769], [-1.534, 2.664, 16.758], [3.318, 0.418, 16.771], [1.542, 4.442, 18.81], [-0.789, 3.953, 18.804], [1.542, 0.89, 18.811], [-0.791, 1.377, 18.804], [3.13, 2.668, 18.804], [-2.817, 4.894, 20.846], [1.038, 2.667, 20.844], [-1.535, 2.664, 20.842], [3.33, 0.438, 20.848]]}}], "notes_on_the_results": {"notes": ["the chemical potentials given are in the middle of the range that the two crystals allow; the search could add or remove atoms at those, as if from a reservoir, and the interface energy includes what that gained; had the two crystals been their only source, with pure elements left over, the same cells would give about 2.1 J/m², or less if those elements reacted in turn"]}, "run_times": ["structure search with the learned potential PET-MAD (103 atoms): 600 s on 16 vCPUs (AMD EPYC).", "r²SCAN relaxation in our DFT code (103 atoms): 449 s on 16 vCPUs (Intel Xeon).", "r²SCAN single point in our DFT code (103 atoms): 300 s on 16 vCPUs (AMD EPYC)."]}